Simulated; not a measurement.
{"material": "amorphous Al₇₃La₁₇Hf₁₀ oxynitride with 29% N", "family": "amorphous high-κ oxides", "design": {"base": "Al", "second": "Hf", "second_percent": 10, "third": "La", "third_percent": 17, "fourth": null, "fourth_percent": 0, "nitrogen": 29}, "nominal_atomic_percent": {"Al": 31.01, "Hf": 4.25, "La": 7.22, "N": 16.68, "O": 40.83}, "method": "The learned potential PET-MAD-S 1.6 cooled 6 melts of about 101 atoms (starting temperature 3500 to 4000 K) at 77 to 88 K/ps, with its pressure corrected to DFT's, to 45% of their starting temperature, and then to 300 K in a few ps. r²SCAN+rVV10 then relaxed each glass's atoms and volume at 0 K. Springs kept the hot anions from pairing. So fast a quench leaves more disorder than a real glass has, and the composition may really crystallise or unmix. VASP then calculated the cells in r²SCAN+rVV10 at one k-point, without spin. A cell counts as relaxed if no force is over 0.15 eV/Å. A learned potential proposes how the ions follow a strain or a field, and directions in which it slides are pinned. That can leave one cell's modulus a fifth too high. The moduli are Voigt's averages, an upper bound. Neighbours are counted within 1.32 times the cation's usual distance to its three nearest anions, and their means are over the cations. The mean bond length averages each kind of bond's median. The formation energy is from the elements' crystals and molecules, whose runs had their own cutoff and k-meshes, with no correction. The electrons' responses are plain r²SCAN's. The spectrum is of independent electrons on a finer mesh, with the empty bands raised by HSE06's shift. Tauc's line is fitted where α is 30,000 to 200,000 per cm, and no gap is given where it ends well below the cells' lowest transitions. The index is at 633 nm, from ε∞ in a finite field, with that spectrum's dispersion.", "check_against_measurements": {"summary": "Against measurements on dense films and bulk glasses of oxides and oxynitrides, this method's mean error, and its root-mean-square error in a change, were: density 1% low and 5% (45 cases); Young's modulus 18% low and 21% (29 cases); index 1% high and 3% (34 cases); dielectric constant κ 3% low and 37% (76 cases); Tauc gap 13% low and 23% (31 cases, and 1 with no value). Over amorphous materials of all sorts, they were 1% high and 2% for 50 bond lengths, and 1% high and 13% for 53 coordination numbers. No formation energy or thermal conductivity was compared.", "properties": {"density": {"bar": "met", "least_change_taken_as_resolved": "12%"}, "Young's modulus": {"bar": "missed, with an error in a change of 21% (23% among films), against a bar of 11% and 64% for predicting no change", "least_change_taken_as_resolved": "26%"}, "refractive index": {"bar": "missed, with an error in a change of 4.1% among films, against a bar of 3.5% and 19% for predicting no change", "least_change_taken_as_resolved": "7%"}, "dielectric constant κ": {"bar": "missed, with an error in a change of 37% (45% among films), against a bar of 15% and 90% for predicting no change", "least_change_taken_as_resolved": "57%"}, "Tauc gap": {"bar": "missed, with an error in a change of 23%, against a bar of 9% and 39% for predicting no change", "least_change_taken_as_resolved": "26%"}, "mean bond length": {"bar": "missed, with an error in a change of 2.7% among films, against a bar of 2% and 22% for predicting no change", "least_change_taken_as_resolved": "4%"}, "mean coordination number": {"bar": "missed, with an error in a change of 13% (15% among films), against a bar of 10% and 69% for predicting no change", "least_change_taken_as_resolved": "17%"}}}, "density_g_per_cm3": {"mean": 4.626, "standard_error": 0.046, "cells": 6}, "youngs_modulus_gpa": {"mean": 134.346, "standard_error": 5.058, "cells": 6}, "refractive_index": {"mean": 1.947, "standard_error": 0.004, "cells": 4}, "static_dielectric_constant": {"mean": 13.966, "standard_error": 0.722, "cells": 4}, "tauc_gap_ev": {"mean": 4.486, "standard_error": 0.068, "cells": 4}, "mean_coordination": {"mean": 4.829, "standard_error": 0.048, "cells": 6}, "mean_bond_length_angstrom": {"mean": 2.036, "standard_error": 0.006, "cells": 6}, "formation_energy_ev_per_atom": {"mean": -2.76, "standard_error": 0.003, "cells": 6}, "reuss_lower_bound_on_youngs_modulus_gpa": 119.425, "neighbours": {"Al": {"N": {"number": 1.433, "median_distance_angstrom": 1.867}, "O": {"number": 2.759, "median_distance_angstrom": 1.795}}, "Hf": {"N": {"number": 2.5, "median_distance_angstrom": 2.134}, "O": {"number": 3.077, "median_distance_angstrom": 2.123}}, "La": {"N": {"number": 1.75, "median_distance_angstrom": 2.605}, "O": {"number": 5.341, "median_distance_angstrom": 2.513}}, "N": {"Al": {"number": 2.653, "median_distance_angstrom": 1.867}, "Hf": {"number": 0.644, "median_distance_angstrom": 2.134}, "La": {"number": 0.762, "median_distance_angstrom": 2.605}}, "O": {"Al": {"number": 2.089, "median_distance_angstrom": 1.795}, "Hf": {"number": 0.324, "median_distance_angstrom": 2.123}, "La": {"number": 0.951, "median_distance_angstrom": 2.513}}}, "spectrum": {"note": "Near and below the gap it includes the defect states that so fast a quench leaves.", "photon_energy_ev": [3.5, 4.0, 4.5, 5.0, 5.5, 6.0, 6.5, 7.0, 7.5], "epsilon_2": [0.0, 0.001, 0.029, 0.208, 0.686, 1.444, 2.028, 2.738, 3.168]}, "notes_on_the_results": {"remarks": ["HSE06's highest filled and lowest empty levels at Γ, which may be a defect's, lie 4.39, 3.96, 4.10, 3.91 eV apart in the cells. It puts the six levels on each side of the gap 1.03 eV further apart, on average, than r²SCAN does.", "Tauc's line is fitted to the cells' mean r²SCAN spectrum of independent electrons, raised by that much, where α is 30,000 to 200,000 cm⁻¹. α first reaches 10,000 cm⁻¹ at 4.85 eV and 100,000 cm⁻¹ at 5.65 eV.", "The cells' own indices are 1.955, 1.950, 1.946, 1.937, and those cells' mean density is 4.605 g/cm³."]}, "run_times": ["melt and quench on the learned potential PET-MAD-S 1.6 (with VASP's single points, to correct its pressure), 6 runs (99 to 104 atoms): 6,847 to 7,886 s each on 4 vCPUs (AMD EPYC).", "r²SCAN+rVV10 relaxation in VASP, 6 runs (99 to 104 atoms): 248 to 742 s each on 16 vCPUs (AMD EPYC, Intel Xeon).", "r²SCAN response to a field in VASP, 4 runs (101 to 104 atoms): 1,493 to 2,293 s each on 16 vCPUs (AMD EPYC).", "r²SCAN+rVV10 force constants in VASP, 4 runs (101 to 104 atoms): 491 to 892 s each on 16 vCPUs (AMD EPYC, Intel Xeon).", "r²SCAN+rVV10 elastic constants in VASP, 6 runs (99 to 104 atoms): 1,056 to 2,303 s each on 16 vCPUs (AMD EPYC, Intel Xeon).", "HSE06 levels in VASP, 4 runs (101 to 104 atoms): 118 to 301 s each on 16 vCPUs (AMD EPYC, Intel Xeon).", "r²SCAN optical spectrum in VASP, 4 runs (101 to 104 atoms): 416 to 741 s each on 16 vCPUs (AMD EPYC, Intel Xeon)."]}